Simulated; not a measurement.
{"property": "adsorption energy", "adsorbate": "WCl5", "adsorbate_name": "tungsten pentachloride", "adsorbate_formula": "Cl5W", "surface": "a free monolayer of WS₂", "series": ["Adsorption of compounds of W on a free monolayer of WS₂, changing the ligands", "Adsorption of the compounds MCl5 on a free monolayer of WS₂, changing the central atom M", "Adsorption of WCl5 on layered materials, changing the material"], "definition": "The energy of the slab with one adsorbate, less those of the relaxed clean slab and the free adsorbate, so that a negative one means binding. It has no zero-point, thermal or spin–orbit term.", "method": "Plane-wave PAW DFT, with a dipole correction and Gaussian smearing of 0.01 eV, extrapolated to none. r²SCAN+rVV10 relaxed the slabs at a cutoff of 570 eV with a shifted 2×2 mesh. rev-vdW-DF2, RPBE-D3, HSE06-D3 and ωB97M-V are self-consistent single points on those structures, at 510 eV (570 for ωB97M-V). D3 is the dftd3 library's, with zero damping for RPBE and Becke–Johnson damping for HSE06. The free adsorbate is in a box, at Γ. The DFT code's cutoffs are the middle of a smooth edge, and its single points have its search for lower electronic states. Its runs with the adsorbate are spin-polarised, with the total moment held.", "slab": "The sheet has the bulk crystal's lattice, and one atom is held so that it can't drift. Its cell has 32 S and 16 W, and one adsorbate on one side, which is 0.72 per nm².", "search": "The learned potential PET-MAD with D3 and another learned potential proposed poses from 208 starts and 48 further moves. DFT took a few steps in 11 trials, and went on to relax 5. The search was for the whole molecule, and didn't look for its reactions, whose products may lie much lower. Starts were put in contact, so a barrier may lie between the gas and a structure here.", "known_errors": "Against 9 measured energies of hydrocarbons, N₂ and CO on graphite or graphene, r²SCAN+rVV10 passed our check. It missed them by 0.01 eV on average (3% of their mean), and changes between like cases by 0.02 eV (7%). The other methods' errors in the energies were 6% in rev-vdW-DF2 and 6% in RPBE-D3. None of those adsorbates had Cl or W, so this case counts as unchecked. In 76 adsorptions of molecules on silicon and, less often, its oxide and nitride, mostly weak ones, the mean differences from our values corrected to CCSD(T) were 8% (0.05 eV) for r²SCAN+rVV10, 10% for rev-vdW-DF2, 12% for ωB97M-V, 15% for RPBE-D3 and 17% for HSE06-D3. In 70 random cases, two searches that were at least as thorough as this one differed by over 0.05 eV in five (by up to 1.2 eV, or about 50%), and in a sixth only one of them found a minimum with the molecule whole. So a lower structure is missed in a few per cent or more. In 25 cases, 1.3 to 2 times the area moved the energy by 0.02 eV on average (1%), and 0.19 at most. In 27 cases on nine crystalline faces, a slab half as thick again moved it by 0.01 eV on average (1%) and 0.08 at most, but on rutile TiO₂(110) the thickness moved it by up to 0.3 eV (12%).", "adsorption_energy_eV": {"r²SCAN+rVV10": -0.47, "rev-vdW-DF2": -0.45, "RPBE-D3": -0.57, "HSE06-D3": -0.84, "ωB97M-V": -0.56}, "agreement": "The 5 functionals agree on the sign. They span 0.39 eV, or 83% of r²SCAN+rVV10's value.", "in_r²SCAN+rVV10": {"geometry": {"about": "A bond here is a distance within 0.4 Å of the sum of two covalent radii, or 0.3 Å with H.", "binding": "No atom of it is within bonding distance of the surface, and it has no ordinary hydrogen bond.", "pair_that_comes_nearest_to_a_bond_ang": {"adsorbate Cl to surface S": 3.53}, "height_of_its_lowest_Cl_over_the_outermost_S_ang": 3.14, "its_most_changed_bonds_free_and_adsorbed_ang": {"W–Cl": [[2.31, 2.314], [2.234, 2.236], [2.225, 2.226], [2.237, 2.236]]}, "largest_move_in_the_slab_but_for_H_ang": {"S": 0.0}, "shortest_distance_to_its_periodic_images_ang": 8.92}, "parts_of_the_energy_eV": {"straining_the_slab": 0.0, "straining_the_adsorbate": 0.0, "joining_the_two_in_those_shapes": -0.47}, "rVV10's_term_within_the_whole_eV": -0.36, "bader_charges_e": {"net_on_the_adsorbate's_atoms": -0.02}, "dipole_of_the_free_adsorbate_debye": 0.58, "shift_of_the_vacuum_level_on_adsorption_eV": -0.11, "moments_muB": {"free_adsorbate": 1.0, "clean_slab": 0.0, "slab_with_the_adsorbate": 1.0, "of_which_on_the_adsorbate_by_hirshfeld": 1.0}, "vibrations": {"about": "Harmonic and unscaled. The slab is fixed. Modes against the surface are rough, and those under 100 cm⁻¹ aren't listed.", "free_per_cm": [420, 410, 390, 362, 335, 188, 169, 166, 143, 108], "adsorbed_per_cm": [421, 408, 384, 355, 333, 188, 169, 167, 141, 113], "change_of_zero_point_energy_on_adsorption_eV": 0.01}, "structure": {"about": "In Å, from the slab's nearest atom, with z along the outward normal.", "cell_ang": [[12.682, 0.0, 0.0], [-6.341, 10.983, 0.0], [0.0, 0.0, 24.0]], "adsorbate": ["W -0.32 -3.48 4.23", "Cl 1.47 -4.51 3.17", "Cl 0.55 -3.98 6.22", "Cl -2.12 -2.44 5.23", "Cl 0.16 -1.59 3.15", "Cl -1.72 -4.85 3.15"], "nearest_atoms_of_the_slab": ["S 0.00 0.00 0.00", "S -3.17 -5.50 0.00", "S 1.59 -2.75 0.00", "S 0.00 -5.49 0.00", "S 3.17 -5.49 0.00", "S -1.59 -2.75 0.00", "S -1.59 -8.24 0.01", "S 3.17 0.00 0.01", "W 0.00 -1.83 -1.56", "W -1.59 -4.58 -1.56"]}}, "orbital_levels_from_the_vacuum_eV": {"about": "A thin slab's edges differ from a thick crystal's, and may be those of either face. An empty level within 1.2 eV of the vacuum is left out.", "r²SCAN+rVV10": {"clean_slab_over_the_whole_zone": {"highest_filled": -5.95, "lowest_empty": -3.98}, "free_adsorbate": {"highest_filled": -5.87, "lowest_empty": -5.34}, "clean_slab_on_the_mesh": {"highest_filled": -6.01, "lowest_empty": -3.9}, "with_the_adsorbate_on_the_mesh": {"highest_filled": -5.77, "lowest_empty": -5.24, "shares_of_those_on_the_adsorbate": [0.97, 0.99]}}, "HSE06": {"clean_slab_over_the_whole_zone": {"highest_filled": -6.12, "lowest_empty": -3.79}, "free_adsorbate": {"highest_filled": -6.64, "lowest_empty": -5.09}, "clean_slab_on_the_mesh": {"highest_filled": -6.19, "lowest_empty": -3.69}, "with_the_adsorbate_on_the_mesh": {"highest_filled": -6.06, "lowest_empty": -4.97, "shares_of_those_on_the_adsorbate": [0.0, 0.99]}}}, "runs_below": "They are those on the slab with its adsorbate, and any that ran out of memory. The references' had like inputs, and are left out with their warnings. The first steps were stopped after six on purpose, which the DFT code can call a failure.", "run_times": ["relaxations with a learned potential, and not DFT (54 atoms): 36 s on one shared H100.", "search for poses with the learned potential PET-MAD-S 1.6.0 and D3 (54 atoms): 371 s on 16 vCPUs (AMD EPYC).", "r²SCAN+rVV10 first steps from several poses in the DFT code, 3 runs (54 atoms): 656 to 1,710 s each on 8 vCPUs (Intel Xeon).", "r²SCAN+rVV10 relaxation, 4 runs (54 atoms): 143 to 1,754 s each on 8 vCPUs (Intel Xeon).", "run in the DFT code that needed more memory: 490 s on 8 vCPUs (Intel Xeon).", "r²SCAN+rVV10 forces at displaced structures, for vibrations, in the DFT code (54 atoms): 5,065 s on 16 vCPUs (Intel Xeon).", "r²SCAN+rVV10 single point, 2 runs (54 atoms): 389 to 910 s each on 8 vCPUs (AMD EPYC, Intel Xeon).", "rev-vdW-DF2 and RPBE single points (54 atoms): 589 s on 8 vCPUs (Intel Xeon).", "HSE06 single point (54 atoms): 4,547 s on 16 vCPUs (Intel Xeon).", "run in the DFT code that needed more memory: 10,697 s on 16 vCPUs (Intel Xeon).", "ωB97M-V single point (54 atoms): 4,587 s on 32 vCPUs (AMD EPYC)."]}